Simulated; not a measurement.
{"fragment": "Al(CH3)3", "formula": "AlC3H9", "covered_by": "chd*, 3 in the cell, or 1.9 a nm²", "abbreviations": {"chd": "1,3-cyclohexadiene, C6H8"}, "face": "RuAl(100)", "about": "Part of a network of reactions for the thermal atomic layer deposition of RuAl on itself. The slab was cut from the crystal at rev-vdW-DF2's lattice (a = 2.993 Å), and is 8.8 Å thick, with its lowest 57% of atoms held and Al outermost. In rev-vdW-DF2 it had the lowest surface energy of 8 endings of 5 low-index faces that aren't polar, each in its smallest cell, at chemical potentials midway between those of the film's equilibria with its two neighbouring solids. In rev-vdW-DF2's tests of this slab with Cl, CO and an adatom, a finer k-mesh than the energies' moved an energy of adsorption by up to 0.02 eV (0.9%), a wider cell (where the site was the same) by 0.02 eV (0.9%), and more held layers by 0.02 eV (1.2%), where the percentages are of those energies' mean size.", "method": "Plane-wave PAW DFT in our DFT code. rev-vdW-DF2 made the structures and vibrations, from starts that learned potentials proposed, and r²SCAN+rVV10, optB88-vdW and RPBE are single points on those structures. optB88-vdW is close kin to rev-vdW-DF2, so their agreement shows little. RPBE has no dispersion, so it binds large fragments too weakly, to the slab and to each other. A star marks what is adsorbed. Energies are electronic, with no zero-point energy unless they say so. PET-MAD ran with D3 dispersion. The slab is Al72Ru54, with its lowest 72 atoms held, in a cell of 1.61 nm² by 27.5 Å, with a dipole correction. Its k-mesh is 2×2 shifted for structures and 3×3 for energies, which are extrapolated from a Gaussian smearing of 0.2 eV. Each energy had a search for lower electronic states. rev-vdW-DF2's also tested for a magnet, and the other methods have spin only where it found one. In a bond or a structure the slab's atoms are marked (s) and the layer's (l), and z is from the slab's highest atom under the layer alone. Atoms count as bonded within 1.22 times the sum of their covalent radii plus 0.1 Å, and hollows of different stacking aren't told apart. Wavenumbers are with the slab held still, so by the reduced mass the stretch of a bond to one of its atoms is too low, by up to about half where that atom is much the lighter. The layer is held still too, so the stretch of a heavy atom's bond to one of its light atoms can be several times too low. The layer's copies are spectators, and whatever the equation names is added to them. Every structure has that same count, which stay whole on the slab but are arranged anew, and its energy is taken against the layer alone, as its own search arranged it, which needn't be the lowest way. What is added can squeeze the spectators into the rest of a small cell, which can cost more than on a wide face at this coverage. Only a metal atom that is added, bare or in a complex, may bond to spectators, and not if one of its ligands is their like. Any other bond to one counts as another species, and so as another step. Whether such a layer would form, or last at a process's temperature, isn't tested here.", "the_layer_alone_in_rev-vdW-DF2": {"copies_by_their_bonds": {"C to 1 Al (×4)": 2, "C to 1 Al (×3)": 1}}, "known_errors": ["Against 9 binding energies of H, O and small molecules on Ru, Rh and Ir, derived from measurements, the mean absolute error was 0.33 eV (29% of the mean size) in rev-vdW-DF2, 0.49 (43%) in r²SCAN+rVV10, 0.33 (29%) in optB88-vdW and 0.29 (25%) in RPBE. In rev-vdW-DF2, all of them were too strong. RPBE's error is mostly that of NH₃ and two alkanes, which it binds too weakly or not at all. In rev-vdW-DF2, 7 differences between them of over 0.2 eV (0.61 on average) were 25% off, and 100% had the right sign. So rev-vdW-DF2 missed our pass mark (0.2 eV and 25%, with differences under 50% off and 85% right in sign). Trends between faces are barely tested. No measured case had a halogen, a precursor or a large ligand, or was on Mo or a compound.", "In all 26 whole reactions that were checked against tabulated enthalpies (of metal halides, carbonyls and RuO₄), all four methods put the way from the gaseous precursor to the film too far uphill, by a mean 1.6 to 1.9 eV a molecule (47% to 57% of the mean size). Their spread doesn't show this error, and how it's shared among the steps is unknown.", "That check is of clean faces. Among spectators only two values were checked, water's binding among O on Ru and CO's barrier to burning among O on Rh (with 0.44 of a layer, against the measured 0.5), and the mean absolute error was 0.18 eV (20% of the mean size) in rev-vdW-DF2, 0.33 (37%) in r²SCAN+rVV10, 0.18 (21%) in optB88-vdW and 0.27 (30%) in RPBE. These are too few for a pass.", "A lower arrangement may exist. A fragment that is no step's reactant has seldom had such a start.", "Of 161 random states and tops on covered faces, a search twice as long from another seed found one lower by over 0.1 eV for 29 (18%), by 1.12 eV at most, and only a higher one for 25. It found one for 1 of the 2 that had none.", "In 14 random cases with no spin in the narrower cells, VASP's r²SCAN+rVV10 gave the saddles' heights over their two ends within 0.008 eV of this program's on average (1.0% of their mean size), and 0.04 eV at worst."], "search": "The learned potential PET-MAD relaxed 56 starts, and then 32 changes to the lowest. The starts brought the free molecule down onto the layer or into a hole in it, or took its poses from the clean face, so a lower form may lie behind a barrier. Another learned potential relaxed the lowest again. DFT relaxed 5 of the proposed structures.", "reaction": "Al(CH3)3(g) → Al(CH3)3*", "its_energy_eV": {"covered": {"rev-vdW-DF2": -1.54, "r²SCAN+rVV10": -1.78, "optB88-vdW": -1.56, "RPBE": -0.22, "range": "1.56 eV, 122% of their mean size (0.24 eV without RPBE)", "signs": "agree"}, "clean": {"rev-vdW-DF2": -1.49, "r²SCAN+rVV10": -1.71, "optB88-vdW": -1.47, "RPBE": -0.55}}, "rise_from_the_clean_face_eV": {"rev-vdW-DF2": -0.05, "r²SCAN+rVV10": -0.07, "optB88-vdW": -0.09, "RPBE": 0.33, "range": "0.42 eV, 311% of their mean size (0.04 eV without RPBE)", "signs": "differ, but only by RPBE's"}, "entrance": "PET-MAD pressed the molecule through the layer onto the slab and lifted it off in several ways, and DFT relaxed only the highest point of the lowest one or two, with the height of its centre held and springs that keep its bonds from stretching far, which can raise it. A point whose layer then moved by over 0.8 Å is passed over, so the easiest way in may be lower. It lay 3.7 Å from the slab, and at -0.35 eV against the free molecule in rev-vdW-DF2. So no clear barrier over the gas was seen, but the potential may hide one further in.", "in_rev-vdW-DF2": {"bonded": "Al to 4 Al and 1 Ru; C to 1 Al (×2)", "bonded_on_the_clean_face": "Al to 4 Al and 1 Ru; C to 1 Al (×2)", "bonds_to_the_slab_Å": {"Al1–Al(s)": [2.61, 2.62, 2.96, 2.98], "Al1–Ru(s)": [2.67], "C6–Al(s)": [2.27], "C10–Al(s)": [2.3]}, "own_bonds_Å": {"Al1–C2": 1.99, "Al1–C6": 2.12, "Al1–C10": 2.11}, "bader_charge_e": -0.32, "bader_charges_e": {"Al1": 2.11, "C2": -0.68, "C6": -0.86, "C10": -0.84}, "work_function_eV": {"the_layer_alone": 3.58, "with_it": 3.57}, "wavenumbers_cm-1": "78 106 116 153 156 181 183 192 225 238 253 308 449 462 540 571 598 612 655 665 674 1177 1198 1220 1371 1382 1384 1395 1396 1399 2897 2902 2913 2947 2961 2970 2974 2990 2995", "to_the_nearest_spectators_Å": ["H11–H(l) 1.98", "H7–H(l) 2.04", "H3–H(l) 2.37"], "structure_Å": "Al1 0.00 0.00 1.42; C2 -1.01 1.11 2.73; H3 -0.77 2.19 2.66; H4 -2.10 1.02 2.64; H5 -0.73 0.79 3.75; C6 1.98 0.31 2.11; H7 3.03 0.23 1.78; H8 1.91 -0.43 2.92; H9 1.89 1.32 2.54; C10 -0.43 -1.94 2.15; H11 -0.34 -3.00 1.85; H12 0.26 -1.87 3.01; H13 -1.46 -1.82 2.51; Ru(s) -0.18 0.14 -1.24; Al(s) 2.07 0.17 -0.16; Al(s) -2.42 0.18 -0.31; Al(s) -0.22 -2.09 -0.14; Al(s) -0.22 2.39 -0.31; H(l) -0.30 -4.92 2.33; H(l) 4.57 -0.41 2.95; H(l) -2.69 3.44 3.25"}, "notes": ["Some of the clean face's values are from a cell of another width."], "run_times": ["a search for a fragment's layers with the learned potential PET-MAD (252 atoms): 9,763 s on 16 vCPUs (AMD EPYC).", "anneals by molecular dynamics, and relaxations with a learned potential, and not DFT (168 atoms): 52 s on one shared H100.", "relaxations with a learned potential, and not DFT, 2 runs (168 to 181 atoms): 2 to 3 s each on one shared H100.", "rev-vdW-DF2 relaxation of a slab in our DFT code, 9 runs (168 to 181 atoms): 242 to 668 s each on 16 vCPUs (AMD EPYC, Intel Xeon).", "rev-vdW-DF2 single point on a slab in our DFT code, with a search for lower electronic states, 6 runs (168 to 181 atoms): 46 to 515 s each on 16 vCPUs (AMD EPYC, Intel Xeon).", "a search for a fragment's poses with the learned potential PET-MAD (139 atoms): 931 s on 16 vCPUs (AMD EPYC).", "a search for a fragment's poses among spectators with the learned potential PET-MAD (181 atoms): 1,580 s on 16 vCPUs (AMD EPYC).", "r²SCAN+rVV10 single point on a slab in our DFT code, with a search for lower electronic states, 4 runs (168 to 181 atoms): 254 to 484 s each on 16 vCPUs (AMD EPYC, Intel Xeon).", "optB88-vdW single point on a slab in our DFT code, with a search for lower electronic states, 4 runs (168 to 181 atoms): 149 to 252 s each on 16 vCPUs (AMD EPYC, Intel Xeon).", "RPBE single point on a slab in our DFT code, with a search for lower electronic states, 4 runs (168 to 181 atoms): 107 to 162 s each on 16 vCPUs (AMD EPYC, Intel Xeon).", "rev-vdW-DF2 force constants of an adsorbate by finite differences in our DFT code, 3 runs (181 atoms): 842 to 1,666 s each on 16 vCPUs (AMD EPYC, Intel Xeon).", "rev-vdW-DF2 relaxation with a molecule's height held in our DFT code, with the learned potential PET-MAD choosing the steps, 2 runs (181 atoms): 410 to 700 s each on 16 vCPUs (Intel Xeon)."]}